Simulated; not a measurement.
{"formula": "Sc2MnGeSi", "space_group": "C2/m", "property": "electric field gradients and quadrupole couplings", "method": {"name": "r²SCAN", "program": "dft", "known_error": "In our tests on 74 crystals, none a known magnet or with a U, 83 quadrupole couplings lay typically 10% from the measured ones, but small ones can be far off, and in four salts with nearly degenerate d orbitals Fe's Mössbauer splittings were mostly 1.6 to 3 times too large."}, "notes": ["The gradients are for atoms at rest. Vzz is the tensor's principal value of largest size. A coupling is the size of eQVzz/h, for the isotope's tabulated quadrupole moment Q (Stone, IAEA, INDC(NDS)-0833, 2021). A site's number counts its element's sites in the structure's order.", "The gradients are those of the magnetic state, whose order, uneven filling of the orbitals or slight distortion can give a site a gradient or an asymmetry that the structure's symmetry forbids. Where it makes a site's atoms differ, the largest is given. An NQR line leaves out the hyperfine field of that order, which would split it.", "The remaining notes are on the crystal's structure and ground state.", "r²SCAN can give a metal moments that are too large, or that the real one lacks, and can choose the wrong order."], "caution": "Some of these results are doubtful; see the notes after them.", "values": {"sites": {"Sc1": {"Vzz_1e21_V_per_m2": -0.98, "asymmetry": 0.12, "Vzz_axis": "towards a neighbouring Mn", "isotope": "45Sc", "quadrupole_coupling_size_MHz": 5.2, "highest_NQR_line_MHz": 1.11}, "Sc2": {"Vzz_1e21_V_per_m2": -2.05, "asymmetry": 0.31, "Vzz_axis": "towards a neighbouring Si", "isotope": "45Sc", "quadrupole_coupling_size_MHz": 10.9, "highest_NQR_line_MHz": 2.31}, "Mn": {"Vzz_1e21_V_per_m2": -1.82, "asymmetry": 0.89, "isotope": "55Mn", "quadrupole_coupling_size_MHz": 14.5, "highest_NQR_line_MHz": 3.9}, "Ge": {"Vzz_1e21_V_per_m2": 10.1, "asymmetry": 0.3, "isotope": "73Ge", "quadrupole_coupling_size_MHz": 48.0, "highest_NQR_line_MHz": 7.94}, "Si": {"Vzz_1e21_V_per_m2": 2.57, "asymmetry": 0.69}}}, "structure": {"cell": {"a": 10.276, "b": 4.02, "c": 9.605, "beta": 117.9}, "sites": [["Sc", "4i", 0.0069, 0, 0.1747], ["Sc", "4i", 0.1846, 0, 0.6109], ["Mn", "4i", 0.2746, 0, 0.1295], ["Ge", "4i", 0.4764, 0, 0.6183], ["Si", "4i", 0.3662, 0, 0.934]], "relaxed_in": "r²SCAN", "starting_structure": "a calculated one from the Open Quantum Materials Database"}, "ground_state": {"method": "r²SCAN", "program": "dft", "energy_above_hull_meV_per_atom": 0, "magnetic_order": "antiferromagnetic"}, "notes_on_the_results": {"notes": ["At Mn, Ge and Si, a coarser mesh of k-points may change the gradient by up to a quarter, or by 0.04 × 10²¹ V/m² where it is small.", "Where the asymmetry is near 1, Vzz's sign and axis say little."]}, "run_times": {"this_property": ["r²SCAN single point with electric field gradients, 2 runs (10 atoms, spin-polarised): 2.3 min (1,323 k-points) and 3.4 min (2,400 k-points) on 16 vCPUs (AMD EPYC)."]}}